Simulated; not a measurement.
{"formula": "TiV4Ga", "space_group": "Cmmm", "property": "relaxed structure and formation energy", "method": {"name": "r²SCAN", "program": "dft", "known_error": "On magnetic metals in our tests, it missed measured formation enthalpies by 0.08 eV per atom and volumes by 2% on average. Its competing phases and elements may have used any of our builds. Put on one zero, their energies agreed within 0.13 meV per atom in nine of ten, but about one magnetic run in fifty ended in another state."}, "notes": ["A learned potential took the relaxation's first steps, and DFT finished it. No distortion of lower symmetry was looked for, except any that an order of spins or orbitals brings, so the crystal may be unstable against one.", "The hull is built from a list of measured and predicted phases of these elements, in the same method. Most of those were relaxed by a learned potential and then loosely by DFT, which in a few left the potential's cell as it was.", "In our tests the cohesive energies of 22 transition metals missed by 0.4 eV per atom on average, and a compound carries its elements' errors in proportion.", "The states at the Fermi level are averaged over about 0.1 eV.", "A label such as V1 counts that element's sites, in the structure's order.", "The formation energy is relative to ω-Ti (lower in r²SCAN than its usual form), bcc V and α-Ga.", "Our list of phases has no other structure of this formula, so none was compared.", "r²SCAN can give a metal moments that are too large, or that the real one lacks, and can choose the wrong order."], "values": {"formation_energy_eV_per_atom": -0.141, "energy_above_hull_meV_per_atom": 73, "cohesive_energy_eV_per_atom": 4.51, "band_gap_eV": 0.0, "states_at_fermi_level_per_eV_per_atom": 0.62, "unenhanced_sommerfeld_coefficient_mJ_per_K2_per_mol_of_atoms": 1.47, "density_g_per_cm3": 6.12, "volume_Å3_per_atom": 14.52, "magnetic_order": "antiferromagnetic", "kind_of_order_is_decided_in_this_method": true, "net_moment_μB_per_formula_unit": 0.0, "dimensions_of_bonding": 3, "is_polar": false, "nearest_neighbours_Å": {"V–V": 2.54, "Ti–V": 2.71, "V–Ga": 2.72}, "neighbours": {"Ti": "10 V (4 at 2.71, 4 at 2.74 and 2 at 2.88 Å) and 4 Ga at 3.11 Å", "V1": "9 V (4 at 2.54, 4 at 3.11 and 1 at 3.24 Å), 2 Ga at 2.72 Å and 3 Ti (2 at 2.74 and 1 at 2.88 Å)", "V2": "9 V (4 at 2.54 to 2.57 and 5 at 3.11 to 3.20 Å), 2 Ti at 2.71 Å and 3 Ga (2 at 2.73 and 1 at 2.90 Å)", "Ga": "10 V (4 at 2.72, 4 at 2.73 and 2 at 2.90 Å) and 4 Ti at 3.11 Å"}, "lowest_mixture_of_other_formulas": [{"formula": "V7Ga", "space_group": "F4_132", "share_of_atoms": 0.444, "formation_energy_eV_per_atom": -0.147, "structure_is_from": "our own calculations"}, {"formula": "Ti3VGa2", "space_group": "P-3m1", "share_of_atoms": 0.333, "formation_energy_eV_per_atom": -0.447, "structure_is_by_analogy": true}, {"formula": "V", "share_of_atoms": 0.222}], "energy_above_that_mixture_meV_per_atom": 73}, "structure": {"cell": {"a": 4.419, "b": 9.009, "c": 4.378}, "sites": [["Ti", "2a", 0, 0, 0], ["V", "4i", 0, 0.3199, 0], ["V", "4j", 0, 0.1776, 0.5], ["Ga", "2c", 0.5, 0, 0.5]], "relaxed_in": "r²SCAN", "before_relaxation": {"source": "a calculated one from the Alexandria database", "space_group": "Cmmm", "cell": {"a": 4.396, "b": 9.08, "c": 4.319}, "sites": [["Ti", "2a", 0, 0, 0], ["V", "4i", 0, 0.3122, 0], ["V", "4j", 0, 0.1801, 0.5], ["Ga", "2c", 0.5, 0, 0.5]]}}, "run_times": {"relaxation_and_ground_state": ["The learned potential PET-OMat, first guess at the structure, which DFT may not use (6 atoms): 7 s on 4 vCPUs (AMD EPYC).", "r²SCAN single point, 25 runs: from 7 s (6 atoms, 420 k-points, light settings) to 54 s (6 atoms, 1,024 k-points, spin-polarised) on 4 vCPUs (AMD EPYC), summing to 11 min.", "r²SCAN single point, 13 runs (12 atoms, spin-polarised): from 11 s (192 k-points, light settings) to 30 s (512 k-points) on 16 vCPUs (AMD EPYC), summing to 3.8 min.", "r²SCAN relaxation, 2 runs (6 atoms, 432 k-points): 18 s (6 steps) and 19 s (7 steps) on 4 vCPUs (AMD EPYC).", "r²SCAN relaxation, 2 runs (spin-polarised): 21 s (6 atoms, 432 k-points, 7 steps) and 36 s (12 atoms, 216 k-points, 10 steps) on 16 vCPUs (AMD EPYC).", "r²SCAN single point, 2 runs (6 atoms, spin-polarised): 43 s (96 k-points) and 2.1 min (360 k-points, light settings) on 4 vCPUs (AMD EPYC).", "r²SCAN single point with band energies (6 atoms, 1,024 k-points, bands at 401 k-points, spin-polarised): 23 s on 16 vCPUs (AMD EPYC).", "Together these used 2.4 vCPU-hours."]}}